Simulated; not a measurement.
{"formula": "Rb4Ag2SbAs", "space_group": "Amm2", "property": "spin–orbit splittings at the band edges", "method": {"name": "r²SCAN with spin–orbit coupling", "program": "dft", "known_error": "In our tests on 11 semiconductors with no atom heavier than tellurium, r²SCAN's split-off energies were typically 5% under the measured ones (in Carrier and Wei, arXiv:cond-mat/0403409), while its gaps are usually too narrow, and its spin splittings have had only one test against measurement (Sakano et al., arXiv:1205.3005)."}, "notes": ["The bands, and so the gap, were made self-consistent with spin–orbit coupling, with no atom moved.", "Coordinates of k are in the reciprocal axes of the conventional cell.", "The remaining notes are on the crystal's structure and ground state.", "The gap in r²SCAN+rVV10 is typically 20 to 30% too narrow, by our tests."], "values": {"r²SCAN_gap_without_the_coupling_eV": 1.5, "r²SCAN_gap_with_the_coupling_eV": 1.48, "valence_top_at": "near k = (0.12, 0, 0)", "conduction_bottom_at": "Γ", "valence_spin_splitting_meV": 5, "valence_spin_splitting_coefficient_α_eV_Å": "under 0.05", "conduction_spin_splitting_meV": 0, "conduction_spin_splitting_coefficient_α_eV_Å": 0.12}, "structure": {"cell": {"a": 6.325, "b": 10.658, "c": 8.195}, "sites": [["Rb", "4d", 0, 0.165, 0], ["Rb", "4e", 0.5, 0.1752, 0.2927], ["Ag", "4c", 0.264, 0, 0.6634], ["Sb", "2a", 0, 0, 0.4063], ["As", "2b", 0.5, 0, 0.9136]], "relaxed_in": "r²SCAN+rVV10", "starting_structure": "a calculated one from the Open Quantum Materials Database"}, "ground_state": {"method": "r²SCAN+rVV10", "program": "dft", "energy_above_hull_meV_per_atom": 2, "magnetic_order": "none"}, "notes_on_the_results": {"notes": ["Without the coupling, neither edge is a threefold level that lies clear of the other bands, so no split-off energy is given.", "Spins at the valence edge: the band's two branches lie 4.8 meV apart. The edge lies 0.124 Å⁻¹ from Γ, where time reversal makes them meet, and 1.2 meV higher than the band there. Near Γ they have no splitting that is linear in k, or one with a coefficient under 0.05 eV Å. The fit gives about 0.027, which is too small to be resolved here.", "Spins at the conduction edge: the band's two branches lie within 1 meV of each other. Near Γ they part by 2αk, with a linear coefficient α of 0.12 eV Å along [1 0 0] and next to nothing across it. The spins keep mostly to one axis, along [0 1 0]. Their component along it makes up 98% of their squared length, with each direction of k weighted by its splitting squared. Rashba's pattern makes up 65% of the spins' squared length, with the same weights."]}, "run_times": {"this_property": ["r²SCAN single point, 2 runs (8 atoms): 10 s (36 k-points) and 15 s (144 k-points) on 4 vCPUs (AMD EPYC).", "r²SCAN single point with band energies, 2 runs (8 atoms, 36 k-points): 11 s (bands at 8 k-points) and 20 s (bands at 55 k-points) on 4 vCPUs (AMD EPYC).", "r²SCAN+SOC single point with band energies (8 atoms, 36 k-points, with a search for the band edges over many further k-points): 44 s on 16 vCPUs (AMD EPYC).", "Together these used 15 vCPU-minutes."]}}